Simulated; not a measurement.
{"formula": "Tl5Cu14Se10", "space_group": "C2/m", "property": "relaxed structure and formation energy", "method": {"name": "r²SCAN", "program": "our DFT code", "known_error": "On compounds other than oxides and halides in our tests, it missed measured formation enthalpies by 0.06 eV per atom and volumes by 1.6% on average. Its competing phases and elements may have used any of our builds. Put on one zero, their energies agreed within 0.13 meV per atom in nine of ten, but about one magnetic run in fifty ended in another state."}, "notes": ["A learned potential took the relaxation's first steps, and DFT finished it. No distortion of lower symmetry was looked for, except any that an order of spins or orbitals brings, so the crystal may be unstable against one.", "The values with spin–orbit coupling rest on a further run, with no atom moved. All the others leave it out. In our tests on six compounds, our DFT code and VASP differed by 0.01 eV per atom on average in the coupling's effect on the formation energy.", "The hull is built from a list of measured and predicted phases of these elements, in the same method. Most of those were relaxed by a learned potential and then loosely by DFT, which in a few left the potential's cell as it was.", "In our tests the cohesive energies of 22 transition metals missed by 0.4 eV per atom on average, and a compound carries its elements' errors in proportion.", "Without spin–orbit coupling, which lowers free atoms of Tl, Pb, Bi and Po, the cohesive energy is too high.", "The states at the Fermi level are averaged over about 0.1 eV.", "A label such as Tl1 counts that element's sites, in the structure's order.", "The formation energy is relative to hcp Tl, fcc Cu and trigonal Se.", "Our list of phases has no other structure of this formula, so none was compared."], "structure": {"cell": {"a": 18.47, "b": 3.893, "c": 18.451, "beta": 118.82}, "sites": [["Tl", "2a", 0, 0, 0], ["Tl", "4i", 0.1122, 0, 0.5991], ["Tl", "4i", 0.2234, 0, 0.1772], ["Cu", "4i", 0.0259, 0, 0.2168], ["Cu", "4i", 0.0893, 0, 0.3792], ["Cu", "4i", 0.1896, 0, 0.9507], ["Cu", "4i", 0.3044, 0, 0.532], ["Cu", "4i", 0.3652, 0, 0.6858], ["Cu", "4i", 0.4218, 0, 0.1277], ["Cu", "4i", 0.4785, 0, 0.2816], ["Se", "4i", 0.1125, 0, 0.794], ["Se", "4i", 0.226, 0, 0.3845], ["Se", "4i", 0.3354, 0, 0.9813], ["Se", "4i", 0.429, 0, 0.8317], ["Se", "4i", 0.4548, 0, 0.5709]], "relaxed_in": "r²SCAN", "before_relaxation": {"source": "a measured one from the Crystallography Open Database", "space_group": "C2/m", "cell": {"a": 18.097, "b": 3.958, "c": 18.118, "beta": 116.09}, "sites": [["Tl", "2a", 0, 0, 0], ["Tl", "4i", 0.1127, 0, 0.5984], ["Tl", "4i", 0.2232, 0, 0.1788], ["Cu", "4i", 0.0234, 0, 0.2124], ["Cu", "4i", 0.0898, 0, 0.3829], ["Cu", "4i", 0.1919, 0, 0.9535], ["Cu", "4i", 0.3034, 0, 0.5291], ["Cu", "4i", 0.3604, 0, 0.6849], ["Cu", "4i", 0.417, 0, 0.126], ["Cu", "4i", 0.473, 0, 0.2809], ["Se", "4i", 0.1155, 0, 0.7918], ["Se", "4i", 0.2273, 0, 0.3824], ["Se", "4i", 0.3388, 0, 0.9815], ["Se", "4i", 0.4288, 0, 0.83], ["Se", "4i", 0.4563, 0, 0.5729]]}}, "values": {"formation_energy_eV_per_atom": -0.259, "energy_above_hull_meV_per_atom": 15, "cohesive_energy_eV_per_atom": 3.37, "band_gap_eV": 0.0, "states_at_fermi_level_per_eV_per_atom": 0.28, "unenhanced_sommerfeld_coefficient_mJ_per_K2_per_mol_of_atoms": 0.65, "density_g_per_cm3": 7.72, "volume_Å3_per_atom": 20.04, "magnetic_order": "none", "formation_energy_with_spin_orbit_eV_per_atom": -0.234, "band_gap_with_spin_orbit_eV": 0.0, "states_at_fermi_level_with_spin_orbit_per_eV_per_atom": 0.26, "dimensions_of_bonding": 3, "is_polar": false, "nearest_neighbours_Å": {"Cu–Se": 2.36, "Tl–Se": 3.23}, "neighbours": {"Tl1": "8 Se (4 at 3.35 and 4 at 3.48 Å) [TlSe₈ cube]", "Tl2 and Tl3": "7 Se at 3.23 to 3.80 Å", "Cu1 and Cu2": "3 Se at 2.45 to 2.48 Å and 7 Cu at 2.63 to 2.77 Å", "Cu3": "4 Se (1 at 2.47, 2 at 2.48 and 1 at 2.53 Å) and 4 Cu (2 at 2.69 and 2 at 2.86 Å) [CuSe₄ tetrahedron, angles 102 to 116°]", "Cu4 and Cu6": "4 Se at 2.39 to 2.70 Å and 5 Cu at 2.50 to 2.69 Å [CuSe₄ tetrahedron, uneven bonds, angles 92 to 118°]", "Cu5 and Cu7": "3 Se at 2.36 to 2.51 Å and 6 Cu at 2.50 to 2.77 Å [1 more Se at 3.26 to 3.28 Å]", "Se1 and Se2": "6 Cu at 2.39 to 2.70 Å and 3 Tl at 3.42 to 3.80 Å", "Se3, Se4 and Se5": "4 Cu at 2.36 to 2.51 Å and 4 Tl at 3.23 to 3.48 Å"}, "shortest_distances_of_other_pairs_Å": {"Tl–Cu": 3.79, "Tl–Tl": 3.84}, "lowest_mixture_of_other_formulas": [{"formula": "TlCu2Se2", "space_group": "I4/mmm", "share_of_atoms": 0.862, "formation_energy_eV_per_atom": -0.318, "structure_is_from": "the Materials Project"}, {"formula": "Cu", "share_of_atoms": 0.138}], "energy_above_that_mixture_meV_per_atom": 15}, "measured": ["Measured at 293 K: a = 18.097 Å, b = 3.958 Å, c = 18.118 Å and β = 116.09° (European Journal of Solid State and Inorganic Chemistry 25, 279, 1988; COD 4030182). The relaxed volume is 0.3% smaller. In the measured cell, the relaxed fractional coordinates put every atom within 0.10 Å of its measured place. One Cu atom's 6 nearest Cu in the measured crystal lie at a mean of 2.75 Å, and in the relaxed one the same atoms lie at a mean of 2.65 Å. Either the calculation or the measurement may be at fault, since published coordinates are often much less sure than the cell.", "Measured: volume 20.10 Å³/atom (293 K, diffraction)."], "notes_on_the_results": {"notes": ["Through its 8 Se, Tl1 shares faces with 4 Tl, edges with 4 Tl and 8 Cu, and corners with 16 Cu. Through their 7 Se, Tl2 and Tl3 each share faces with 3 Tl, edges with 4 Tl and 8 Cu, and corners with 18 Cu. Through its 3 to 4 Se, each Cu shares edges with 2 to 4 Tl and 1 to 5 Cu, and corners with 4 to 8 Tl and 6 to 11 Cu (Cu–Se–Cu 64 to 127°).", "The relaxed crystal is itself among the listed phases, one from the Materials Project, and the Materials Project or the COD lists a sample in its space group.", "No lower state came from starting with parallel spins.", "Its Fermi level lies about 0.2 eV below a gap of about 0.3 eV, with 1 hole between them for every 29 atoms."]}, "run_times": {"relaxation_and_ground_state": ["The learned potential PET-MAD, first guess at the structure, which DFT may not use (29 atoms): 11 s on 4 vCPUs (AMD EPYC).", "Our DFT code, r²SCAN single point, 5 runs (29 atoms): from 10 s (24 k-points, spin-polarised) to 2.0 min (225 k-points, spin-polarised) on 16 vCPUs, summing to 4.8 min.", "Our DFT code, r²SCAN relaxation, 2 runs (29 atoms): 79 s (225 k-points, 3 steps) and 1.7 min (80 k-points, 7 steps) on 16 vCPUs (Intel Xeon).", "Our DFT code, r²SCAN single point with band energies (29 atoms, 120 k-points, bands at 147 k-points): 2.2 min on 16 vCPUs (Intel Xeon).", "Our DFT code, r²SCAN single point with density of states (29 atoms, 48 k-points, 384-point k-mesh for the density of states): 33 s on 16 vCPUs (AMD EPYC).", "Our DFT code, r²SCAN+SOC single point with density of states (29 atoms, 48 k-points, 384-point k-mesh for the density of states): 2.7 min on 16 vCPUs (Intel Xeon).", "Together these used 3.5 vCPU-hours."]}}